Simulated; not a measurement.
{"formula": "RaCo3V2O8(OH)2", "space_group": "R-3m", "property": "refractive index and optical absorption", "method": {"name": "r²SCAN+U by independent particles, moved to HSE06's gap, without excitons, local fields, phonons or spin–orbit coupling", "program": "dft", "known_error": "We have no test on magnets, and in our tests on 54 other crystals with direct gaps over 1.2 eV, it missed the refractive index measured below the gap by 3% on average."}, "notes": ["In a magnet one shift for all transitions is crude, and those within an ion's own shell, which colour many such crystals, are missing.", "The onsets share the error of HSE06's gap. In our tests on 44 magnetic insulators of 3d metals, HSE06 missed the measured gap, mostly an edge of absorption, by 0.7 eV on average, and was usually too wide.", "The remaining notes are on the crystal's structure and ground state.", "Nearly all the compounds of Ra from which the hull is built are copies of like elements' compounds, so a missing competing phase is likelier than usual.", "In our tests on oxides, the gap in r²SCAN with a U missed measured ones by 0.5 eV on average, and was about as often too wide as too narrow.", "r²SCAN+U can choose the wrong magnetic order, or give one to a crystal that really has none."], "caution": "Some of these results are doubtful; see the notes after them.", "values": {"refractive_index_at_long_wavelengths": 2.01, "electronic_permittivity": 4.05, "refractive_index_at_589_nm": 2.07, "refractive_index_at_589_nm_by_polarisation": {"across c": 2.06, "along c": 2.1}, "birefringence_at_long_wavelengths": 0.041, "birefringence_at_589_nm": 0.038, "abbe_number": 23, "onset_of_direct_absorption_at_1_per_μm_eV": 3.92, "onset_above_band_gap_eV": 0.23, "onset_of_direct_absorption_at_10_per_μm_eV": 4.19, "direct_absorption_at_589_nm_per_μm": 0, "efficiency_of_an_ideal_solar_cell_0.5_μm_thick_by_direct_absorption_percent": 0.1}, "structure": {"cell": {"a": 5.927, "c": 21.297}, "sites": [["Ra", "3a", 0, 0, 0], ["Co", "9d", 0.5, 0, 0.5], ["V", "6c", 0, 0, 0.415], ["O", "6c", 0, 0, 0.213], ["O", "6c", 0, 0, 0.3366], ["O", "18h", 0.1612, 0.8388, 0.5595], ["H", "6c", 0, 0, 0.2594]], "relaxed_in": "r²SCAN+U (U = 2.3 eV on Co and 1 eV on V)", "starting_structure": "a guess, made by putting other elements into another crystal's structure, with its cell estimated from like compounds, by learned potentials and a fit to DFT's volumes"}, "ground_state": {"method": "r²SCAN+U", "program": "dft", "energy_above_hull_meV_per_atom": 0, "magnetic_order": "ferrimagnetic", "kind_of_order_is_decided_in_this_method": false}, "notes_on_the_results": {"notes": ["Every transition is moved up by 1.08 eV, which makes the least direct gap 3.82 eV, as in HSE06. The band gap in HSE06 is 3.69 eV, and without a phonon or the flip of a spin nothing is absorbed between the two.", "The transition across r²SCAN+U's least direct gap, at Γ, is forbidden or nearly so: its Kane energy 2|p|²/m is under 0.01 eV. The first transition at that point whose mean Kane energy is 1 eV or more lies 1.95 eV higher.", "Some polarisation reaches 1 per μm at 3.88 eV, and at 4.05 eV all of them do, a spread of 0.17 eV. By axis, it is first reached at 3.90 eV across c and 4.03 eV along c.", "Up to 11 eV, the mean ε₂, smoothed by 0.1 eV, has peaks of 2.3 at 4.7 eV, 3.7 at 6.0 eV, 4.4 at 7.2 eV and 5.6 at 8.6 eV.", "The order of its spins splits polarisations that the given structure makes alike, so the spread of the onsets is unsure, and the birefringence may owe something to that order.", "The remaining notes are on the crystal's structure and ground state.", "The magnetic order is undecided, since most of the net moment is that of Co spins, alone or in chains or layers, on which the other spins' couplings largely cancel, and no order was obtained that differs only in that these alternate."]}, "run_times": {"this_property": ["HSE06 single point with band energies (18 atoms, 36 k-points, bands at 5 k-points, spin-polarised): 90 s on 32 vCPUs (Intel Xeon).", "r²SCAN+U single point with independent-particle optics, 2 runs (18 atoms, 200 k-points, spin-polarised): 2.2 min (1 k-point for the optics, 58 empty bands) and 12 min (80 empty bands, k·p interpolation between the k-points) on 16 vCPUs (Intel Xeon).", "Together these used 4.7 vCPU-hours."]}}